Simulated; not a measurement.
{"formula": "La2Br5", "space_group": "P2_1/m", "property": "relaxed structure and formation energy", "method": {"name": "r²SCAN+rVV10", "program": "dft", "known_error": "On compounds with a large volume per atom in our tests, it missed measured formation enthalpies by 0.06 eV per atom and volumes by 1.7% on average. Its competing phases and elements may have used one too. Put on one zero, their energies agreed within 0.13 meV per atom in nine of ten, but about one magnetic run in fifty ended in another state."}, "notes": ["The hull is built from a list of measured and predicted phases of these elements, in the same method. Most of those were relaxed by a learned potential and then loosely by DFT, which in a few left the potential's cell as it was.", "A label such as La1 counts that element's sites, in the structure's order.", "The formation energy is relative to double hcp La and solid Br₂.", "Our list of phases has no other structure of this formula, so none was compared.", "Its gap is called direct or indirect in the zone of the magnetic cell, which is twice as large as the crystal's primitive cell and folds its bands.", "r²SCAN+rVV10 can choose the wrong magnetic order, or give one to a crystal that really has none."], "caution": "Some of these results are doubtful; see the notes after them.", "values": {"formation_energy_eV_per_atom": -2.213, "energy_above_hull_meV_per_atom": 0, "cohesive_energy_eV_per_atom": 4.48, "band_gap_eV": 0.71, "gap_is_direct": false, "least_direct_gap_eV": 0.85, "density_g_per_cm3": 5.02, "volume_Å3_per_atom": 32.01, "magnetic_order": "antiferromagnetic", "kind_of_order_is_decided_in_this_method": false, "net_moment_μB_per_formula_unit": 0.0, "dimensions_of_bonding": 3, "is_polar": false, "nearest_neighbours_Å": {"La–Br": 3.02}, "neighbours": {"La1": "8 Br at 3.05 to 3.37 Å", "La2": "7 Br at 3.02 to 3.13 Å", "Br1, Br2 and Br3": "3 La at 3.05 to 3.15 Å", "Br4": "3 La (2 at 3.02 and 1 at 3.37 Å)", "Br5": "3 La (1 at 3.02 and 2 at 3.05 Å)"}, "lowest_mixture_of_other_formulas": [{"formula": "LaBr3", "space_group": "P6_3/m", "share_of_atoms": 0.857, "formation_energy_eV_per_atom": -2.301, "structure_is_from": "the Materials Project"}, {"formula": "LaBr", "space_group": "P6_3/mmc", "share_of_atoms": 0.143, "formation_energy_eV_per_atom": -1.605, "structure_is_by_analogy": true}], "energy_above_that_mixture_meV_per_atom": -12}, "measured": ["Measured at an unlisted temperature: a = 7.891 Å, b = 4.249 Å, c = 13.423 Å and β = 91.60° (Krämer et al., Zeitschrift für anorganische und allgemeine Chemie 575, 61, 1989; COD 1540319). The relaxed volume is 0.4% smaller. In the measured cell, the relaxed fractional coordinates put every atom within 0.07 Å of its measured place.", "Measured: volume 32.13 Å³/atom (diffraction)."], "structure": {"cell": {"a": 7.822, "b": 4.267, "c": 13.434, "beta": 91.58}, "sites": [["La", "2e", 0.0703, 0.25, 0.3373], ["La", "2e", 0.5731, 0.25, 0.8404], ["Br", "2e", 0.1518, 0.25, 0.5685], ["Br", "2e", 0.3073, 0.25, 0.0104], ["Br", "2e", 0.6526, 0.25, 0.6194], ["Br", "2e", 0.6747, 0.25, 0.2308], ["Br", "2e", 0.9573, 0.25, 0.825]], "relaxed_in": "r²SCAN+rVV10", "before_relaxation": {"source": "a measured one from the Crystallography Open Database", "space_group": "P2_1/m", "cell": {"a": 7.891, "b": 4.249, "c": 13.423, "beta": 91.6}, "sites": [["La", "2e", 0.0753, 0.25, 0.3356], ["La", "2e", 0.5783, 0.25, 0.8372], ["Br", "2e", 0.1463, 0.25, 0.5705], ["Br", "2e", 0.3128, 0.25, 0.0079], ["Br", "2e", 0.6542, 0.25, 0.6143], ["Br", "2e", 0.6768, 0.25, 0.2298], ["Br", "2e", 0.9605, 0.25, 0.8262]]}}, "notes_on_the_results": {"notes": ["DFT reaches this structure both by itself and after a learned potential has taken the relaxation's first steps. No distortion of lower symmetry was looked for, except any that an order of spins or orbitals brings, so the crystal may be unstable against one.", "Through its 8 Br, La1 shares faces with 2 La, edges with 4 La, and corners with 2 La. Through its 7 Br, La2 shares edges with 6 La, and corners with 2 La.", "The magnetic order is undecided, since the lowest states are too close to rank with confidence.", "The gap depends on the order: in r²SCAN+rVV10 and on the same k-points, another state, with a net moment of 1.0 μB per formula unit, has a gap that is 0.21 eV narrower.", "Where a spin is spread over several atoms, as here, the gap in r²SCAN+rVV10 was typically about half of HSE06's in our tests."]}, "run_times": {"relaxation_and_ground_state": ["r²SCAN+rVV10 single point, 9 runs (14 atoms, 24 k-points): from 9 s (light settings) to 29 s (spin-polarised, light settings) on 4 vCPUs (AMD EPYC), summing to 2.9 min.", "r²SCAN+rVV10 single point, 19 runs (spin-polarised): from 7 s (14 atoms, 36 k-points, light settings) to 19 s (28 atoms, 18 k-points, light settings) on 16 vCPUs, summing to 3.6 min.", "r²SCAN+rVV10 relaxation, 2 runs (14 atoms, spin-polarised): 10 s (24 k-points, 5 steps) and 18 s (48 k-points, 6 steps) on 16 vCPUs (AMD EPYC).", "r²SCAN+rVV10 single point with band energies, 2 runs (28 atoms, 48 k-points, spin-polarised): 36 s (bands at 31 k-points) and 82 s (bands at 64 k-points) on 16 vCPUs (AMD EPYC).", "Together these used 1.8 vCPU-hours."]}}